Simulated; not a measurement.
{"formula": "Cs3ZnMn2Cl9", "space_group": "R3m", "property": "band gap", "method": {"name": "HSE06, without phonons or spin–orbit coupling", "program": "dft"}, "notes": ["Whether the gap is direct is judged in the zone of the magnetic cell, which is twice as large as the crystal's primitive cell and folds its bands.", "Excitations within a partly filled d shell can absorb light far below this gap.", "The remaining notes are on the crystal's structure and ground state.", "r²SCAN+U+rVV10 can choose the wrong magnetic order, or give one to a crystal that really has none."], "structure": {"cell": {"a": 7.188, "c": 26.944}, "sites": [["Cs", "3a", 0, 0, 0], ["Cs", "3a", 0, 0, 0.2206], ["Cs", "3a", 0, 0, 0.4405], ["Zn", "3a", 0, 0, 0.6056], ["Mn", "3a", 0, 0, 0.7205], ["Mn", "3a", 0, 0, 0.8368], ["Cl", "9b", 0.1604, 0.8396, 0.7778], ["Cl", "9b", 0.1636, 0.8364, 0.5545], ["Cl", "9b", 0.1752, 0.8248, 0.3283]], "relaxed_in": "r²SCAN+U+rVV10 (U = 1.7 eV on Mn)", "starting_structure": "a calculated one, made by putting other elements into a structure from the Materials Project or the Crystallography Open Database and relaxing it with the learned potential PET-OMat"}, "values": {"band_gap_eV": 4.56, "gap_type": "indirect, but nearly direct", "least_direct_gap_eV": 4.58, "sizes_of_the_largest_moments_within_atomic_spheres_μB": {"Mn": 4.48}}, "ground_state": {"method": "r²SCAN+U+rVV10", "program": "dft", "energy_above_hull_meV_per_atom": 8, "band_gap_eV": 3.73, "magnetic_order": "antiferromagnetic"}, "notes_on_the_results": {"on_the_method": {"known_error": "We have no test on such salts of divalent manganese, and in our tests on ten ionic halides without moments, to which it gave 4 to 6 eV, HSE06 was 1.1 to 2.6 eV narrower than the measured band gap."}}, "run_times": {"this_property": ["HSE06 single point with band energies (30 atoms, 9 k-points, bands at 6 k-points, spin-polarised): 3.0 min on 32 vCPUs (Intel Xeon)."]}}